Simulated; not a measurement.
{"formula": "Na3Pd3IrO8", "space_group": "C2/m", "property": "orbital make-up of the electronic states", "method": {"name": "r²SCAN, with Löwdin's projections of the states", "program": "our DFT code", "known_error": "In our tests on 61 crystals, our DFT code and VASP agreed within 0.05 eV on a centre and 1 point on a share nine times in ten, but another choice of orbitals often changes a share by 10 to 60% of itself, and typically moves a centre by 0.1 eV, or by 0.3 for an early metal's d and 0.7 for a metal's p."}, "notes": ["Our DFT code projects the states on free atoms' orbitals, made orthogonal by Löwdin's method, and our own script averages over energy, so counts and shares are approximate.", "A shell's centre is the mean energy of the middle 80% of its filled states, over all its element's atoms, and its marks are the means around their 10% and 90% points. Its count includes its share of the bonds, so a formally empty shell has one too.", "What a shell has below the lowest energy that is counted, as in the 2s bands of N, O and F, is left out, so its count can be short.", "Energies are from the valence-band top, and states are counted down to −12 eV. A shell may have gaps between its marks, so its centre is a mean and needn't be a level. Weight in a distant band can pull a mark far out, and the centre too.", "The shares of the highest filled and the lowest empty state are means over any states that are degenerate with them. Those within 0.3 eV can differ, since a flatter band nearby can outweigh that state.", "The rest of the states lies in shells that aren't named, such as most elements' outer s, or in no orbital, as between the atoms. Most metals' empty p shells aren't projected on, so their neighbours' counts and shares take in part of that weight.", "These states are calculated without spin–orbit coupling, which would split Ir 5d.", "The remaining notes are on the crystal's structure and ground state.", "The magnetic orders were compared without spin–orbit coupling, which is strong on Ir, and can change which is lowest.", "r²SCAN can choose the wrong magnetic order, or give one to a crystal that really has none."], "caution": "The crystal's structure or ground state is in some doubt; see the notes after the results.", "structure": {"cell": {"a": 11.812, "b": 6.023, "c": 6.063, "beta": 117.33}, "sites": [["Na", "2a", 0, 0, 0], ["Na", "4f", 0.25, 0.25, 0.5], ["Pd", "2d", 0, 0.5, 0.5], ["Pd", "4e", 0.25, 0.25, 0], ["Ir", "2c", 0, 0, 0.5], ["O", "4i", 0.1846, 0, 0.7449], ["O", "4i", 0.3065, 0, 0.2527], ["O", "8j", 0.0334, 0.2445, 0.3262]], "relaxed_in": "r²SCAN", "starting_structure": "a calculated one from the Alexandria database"}, "values": {"filled_shells": {"Pd 4d": {"electrons_per_atom": 8.3, "centre_eV": -2.82, "lower_mark_eV": -6.4, "upper_mark_eV": -0.8}, "Ir 5d": {"electrons_per_atom": 6.4, "centre_eV": -4.33, "lower_mark_eV": -7.2, "upper_mark_eV": -0.5}, "O 2p": {"electrons_per_atom": 4.9, "centre_eV": -4.03, "lower_mark_eV": -6.7, "upper_mark_eV": -1.1}}, "shares_within_0.3_eV_of_the_valence_band_top_percent": {"Ir 5d": 48, "O 2p": 40, "Pd 4d": 8, "the rest": 3}, "shares_within_0.3_eV_of_the_conduction_band_bottom_percent": {"O 2p": 44, "Ir 5d": 44, "Pd 4d": 8, "the rest": 4}, "shares_of_the_highest_filled_state_percent": {"Ir 5d": 51, "O 2p": 44, "Pd 4d": 3, "the rest": 2}, "shares_of_the_lowest_empty_state_percent": {"O 2p": 48, "Ir 5d": 38, "Pd 4d": 10, "the rest": 4}}, "ground_state": {"method": "r²SCAN", "program": "our DFT code", "energy_above_hull_meV_per_atom": 64, "magnetic_order": "antiferromagnetic"}, "notes_on_the_results": {"notes": ["The remaining notes are on the crystal's structure and ground state.", "The ground state's band edges weren't searched for again with spin–orbit coupling, so its gap with that may be too wide.", "Without a U, the gap in r²SCAN of a compound with moments on an open d shell can be several times too narrow."]}, "run_times": {"this_property": ["Our DFT code, r²SCAN single point with density of states (30 atoms, 90 k-points, 594-point k-mesh for the density of states, spin-polarised): 3.8 min on 16 vCPUs (Intel Xeon)."]}}